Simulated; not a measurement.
{"formula": "Ag3SiF7", "space_group": "Cm", "property": "electronic permittivity and Born charges", "method": {"name": "HSE06 perturbation theory, with the ions held, on the structure from r²SCAN", "program": "dft", "known_error": "In our tests of HSE06 on 19 crystals without moments, the electronic permittivity was typically 2% from the measured one, and at worst 35% too low."}, "notes": ["The indices and the reflectance, at normal incidence, hold well below the gap and above the vibrations, and the polarisability is by Clausius and Mossotti's relation. A single permittivity is a mean over directions, and the single index and the reflectance follow from the mean electronic permittivity. The principal indices are listed lowest first, and the birefringence is their spread.", "Tensors have x along a and y in the plane of a and b, and a Born tensor is that of the atom at its site's listed position, with a row for each direction of the field. An element's sites are numbered in the structure's order.", "The structure's stability wasn't tested in HSE06.", "The remaining notes are on the crystal's structure and ground state.", "r²SCAN puts Cu's and Ag's filled d levels too high, so such a compound's gap is typically 1 to 2 eV too narrow, and can close."], "caution": "The crystal's structure or ground state is in some doubt; see the notes after the results.", "structure": {"cell": {"a": 7.152, "b": 7.198, "c": 5.945, "beta": 111.52}, "sites": [["Ag", "2a", 0, 0, 0], ["Ag", "4b", 0.0599, 0.2254, 0.4437], ["Si", "2a", 0.5027, 0, 0.9668], ["F", "2a", -0.0767, 0, 0.5881], ["F", "2a", 0.3993, 0, 0.1877], ["F", "2a", 0.6093, 0, 0.7573], ["F", "4b", 0.168, 0.3337, 0.1284], ["F", "4b", 0.3427, 0.1677, 0.8193]], "relaxed_in": "r²SCAN", "starting_structure": "a calculated one from the Alexandria database"}, "values": {"electronic_permittivity": 2.61, "refractive_index": 1.62, "principal_refractive_indices": [1.577, 1.622, 1.651], "birefringence": 0.075, "reflectance_below_the_gap": 0.056, "electronic_polarisability_Å3_per_formula_unit": 11.9, "electronic_permittivity_tensor": [[2.51, 0, -0.07], [0, 2.63, 0], [-0.07, 0, 2.7]], "born_charges_e": [{"site": "Ag1", "mean": 1.45, "tensor": [[1.42, 0, -0.01], [0, 1.45, 0], [0.02, 0, 1.5]]}, {"site": "Ag2", "mean": 1.31, "tensor": [[1.23, 0.24, 0.05], [0.25, 1.29, -0.26], [-0.02, -0.3, 1.4]]}, {"site": "Si", "mean": 3.71, "tensor": [[3.55, 0, -0.16], [0, 3.79, 0], [0.09, 0, 3.78]]}, {"site": "F1", "mean": -1.14, "tensor": [[-1.05, 0, 0.26], [0, -1.08, 0], [0.28, 0, -1.3]]}, {"site": "F2", "mean": -1.11, "tensor": [[-1.19, 0, 0.14], [0, -1.04, 0], [0.24, 0, -1.1]]}, {"site": "F3", "mean": -1.13, "tensor": [[-1.15, 0, 0.32], [0, -0.94, 0], [0.24, 0, -1.28]]}, {"site": "F4", "mean": -1.12, "tensor": [[-1.07, 0.03, -0.07], [0.05, -1.24, 0.32], [-0.15, 0.34, -1.05]]}, {"site": "F5", "mean": -1.08, "tensor": [[-0.95, 0.17, -0.26], [0.13, -1.13, 0.18], [-0.27, 0.22, -1.15]]}]}, "ground_state": {"method": "r²SCAN", "program": "dft", "energy_above_hull_meV_per_atom": 26, "magnetic_order": "none"}, "notes_on_the_results": {"notes": ["The remaining notes are on the crystal's structure and ground state.", "The crystal's relaxation moved far from the starting structure."]}, "run_times": {"this_property": ["HSE06 single point (11 atoms, 36 k-points): 14 s on 16 vCPUs (AMD EPYC).", "HSE06 DFPT permittivity and Born charges with their ground state (11 atoms, 36 k-points, further k-points of its own for the field's response): 39 s on 16 vCPUs (AMD EPYC).", "Together these used 14 vCPU-minutes."]}}